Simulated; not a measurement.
{"formula": "SrAg8Ga4", "space_group": "I4/mmm", "property": "relaxed structure and formation energy", "method": {"name": "r²SCAN", "program": "dft", "known_error": "On alloys and other crystals with few anions or none in our tests, it missed measured formation enthalpies by 0.05 eV per atom and volumes by 1.5% on average. Its competing phases and elements may have used any of our builds. Put on one zero, their energies agreed within 0.13 meV per atom in nine of ten, but about one magnetic run in fifty ended in another state."}, "notes": ["A learned potential took the relaxation's first steps, and DFT finished it. No distortion of lower symmetry was looked for, except any that an order of spins or orbitals brings, so the crystal may be unstable against one.", "The hull is built from a list of measured and predicted phases of these elements, in the same method. Most of those were relaxed by a learned potential and then loosely by DFT, which in a few left the potential's cell as it was.", "In our tests the cohesive energies of 22 transition metals missed by 0.4 eV per atom on average, and a compound carries its elements' errors in proportion.", "The states at the Fermi level are averaged over about 0.1 eV.", "A label such as Ag1 counts that element's sites, in the structure's order.", "The formation energy is relative to fcc Sr (ferromagnetic in r²SCAN, unlike the real metal; the moments lower that metal by about 8 meV per Sr atom), fcc Ag and α-Ga.", "Our list of phases has no other structure of this formula, so none was compared."], "structure": {"cell": {"a": 9.472, "c": 5.287}, "sites": [["Sr", "2a", 0, 0, 0], ["Ag", "8i", 0.3517, 0, 0], ["Ag", "8j", 0.2799, 0.5, 0], ["Ga", "8f", 0.25, 0.25, 0.25]], "relaxed_in": "r²SCAN", "before_relaxation": {"source": "a calculated one from the Alexandria database", "space_group": "I4/mmm", "cell": {"a": 9.572, "c": 5.346}, "sites": [["Sr", "2a", 0, 0, 0], ["Ag", "8i", 0.351, 0, 0], ["Ag", "8j", 0.2804, 0.5, 0], ["Ga", "8f", 0.25, 0.25, 0.25]]}}, "values": {"formation_energy_eV_per_atom": -0.135, "energy_above_hull_meV_per_atom": 49, "cohesive_energy_eV_per_atom": 2.91, "band_gap_eV": 0.0, "states_at_fermi_level_per_eV_per_atom": 0.26, "unenhanced_sommerfeld_coefficient_mJ_per_K2_per_mol_of_atoms": 0.61, "density_g_per_cm3": 8.61, "volume_Å3_per_atom": 18.24, "magnetic_order": "none", "dimensions_of_bonding": 3, "is_polar": false, "nearest_neighbours_Å": {"Ga–Ga": 2.64, "Ag–Ga": 2.73, "Ag–Ag": 2.81, "Sr–Ag": 3.33}, "neighbours": {"Sr": "12 Ag (4 at 3.33 and 8 at 3.37 Å) and 8 Ga at 3.60 Å", "Ag1": "9 Ag at 2.81 to 3.31 Å, 4 Ga at 2.88 Å and 1 Sr at 3.33 Å", "Ag2": "4 Ga at 2.73 Å, 6 Ag (2 at 2.92, 2 at 2.95 and 2 at 3.00 Å) and 2 Sr at 3.37 Å [distorted icosahedron]", "Ga": "2 Ga at 2.64 Å, 8 Ag (4 at 2.73 and 4 at 2.88 Å) and 2 Sr at 3.60 Å [icosahedron]"}, "lowest_mixture_of_other_formulas": [{"formula": "Ag", "share_of_atoms": 0.615}, {"formula": "SrGa4", "space_group": "I4/mmm", "share_of_atoms": 0.385, "formation_energy_eV_per_atom": -0.479, "structure_is_from": "the Materials Project"}], "energy_above_that_mixture_meV_per_atom": 49}, "notes_on_the_results": {"notes": ["The relaxed crystal is itself among the listed phases, one from Alexandria.", "No lower state came from starting with parallel spins."]}, "run_times": {"relaxation_and_ground_state": ["The learned potential PET-MAD, first guess at the structure, which DFT may not use (13 atoms): 13 s on 4 vCPUs (AMD EPYC).", "r²SCAN single point, 5 runs (13 atoms): from 7 s (160 k-points, light settings) to 24 s (160 k-points, spin-polarised, light settings) on 4 vCPUs (Intel Xeon 6975P-C), summing to 79 s.", "r²SCAN relaxation (13 atoms, 160 k-points, 5 steps): 5 s on 16 vCPUs (Intel Xeon 6975P-C).", "r²SCAN single point with band energies (13 atoms, 180 k-points, bands at 129 k-points): 48 s on 4 vCPUs (Intel Xeon Platinum 8375C).", "Together these used 11 vCPU-minutes."]}}